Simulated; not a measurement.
{"property": "XPS core-level shifts at a defect", "host": "zinc-blende GaP", "formula": "GaP", "space_group": "F-43m", "defect": "Mg on a site of Ga next to a vacancy of P", "symbol": "Mg_Ga–v_P(0)", "charge": 0, "series": ["Core-level shifts of Mg in zinc-blende GaP", "Core-level shifts of the host's atoms around a guest on a site of Ga next to a vacancy of P in zinc-blende GaP"], "method": "Every value is calculated by DFT, and not measured, in the plane-wave PAW program VASP 6.6.1. The cell has 216 sites, on a lattice from r²SCAN in our DFT code, with one mean-value k-point, a cutoff of 410 eV, a finer grid for the density than usual and the PAW files Ga_GW, Mg_GW and P_GW. The Ga that gets a hole has Ga_d_GW instead, whose d shell is in the valence, both with the hole and without, but not in the relaxation or the table of atoms. The start is the lowest state of this charge in an earlier search of many sites, shapes and spins, in r²SCAN and HSE06. Its relaxation is in the meta-GGA r²SCAN, as a closed shell. That state's bonds, charges and core levels are used to choose at most three atoms, within 5.5 Å of the defect. On that structure, r²SCAN, the screened hybrid HSE06 and the GGA PBEsol give each one's binding energy as the difference of two total energies (ΔSCF), without and with a whole core hole. Its electron leaves the cell, the valence electrons relax, and the atoms and the other core electrons are held. The hole has no spin, and there is no spin–orbit coupling. Such an energy holds a constant of the PAW file, so only its shift is given, from a reference in the same supercell. Our own code aligns each cell with the perfect one by its far atoms' core levels, and takes out the potential of a charged defect's images, as Kumagai and Oba's point charges (Phys. Rev. B 89, 195205) in the crystal's calculated static permittivity. Bader charges are from critic2, with the smooth valence density summed in the whole density's basins, so they can differ from all-electron ones. The warm-ups start from neutral atoms' density, which in a charged cell draws a harmless warning from VASP's mixer (BRMIX).", "definitions": "A positive shift is to a higher binding energy. It's that between two peaks of one sample, with one Fermi level, in the limit of few defects. A defect that moves the Fermi level also moves all the peaks together, which isn't counted. A charged defect's own potential is counted, with no screening by free carriers or by a nearby defect of the other sign. The initial-state part is from the Kohn–Sham core level in the ground state, and the screening part is the rest, which is negative where the electrons screen the hole better than at the reference. The final state is the one that an SCF with a closed shell reached, and there are no satellites, widths or intensities. Few atoms lie beside a dilute defect, so a shift doesn't show that its peak could be seen. A small v is a vacancy.", "lab_check": "This method missed its lab check, whose mark was a mean miss of 25%. On 36 shifts of a host's atom with one or two known bonds changed, r²SCAN's mean miss was 0.63 eV, or 56% of the measured shifts' mean size (59% in HSE06 and 52% in PBEsol). Of the 34 that were measured at 0.3 eV or more, it gave 33 the right sign and 1 almost no shift, but it gave the smaller shift of Si–H in silicon the wrong sign. All are lines of O, C, Si, Ge or As, so no metal's line was checked, and none was measured at a lone defect in a bulk crystal. They are of the same bond at a surface, at an interface or in a film, where its strain, screening and charge differ. Our shift was too large in 13 of the 14 where our defect was charged (mostly O–H), and too small in 15 of the 22 where it was neutral. On 6 shifts between two forms of a guest, mostly in heavily doped or implanted samples, r²SCAN's mean miss was 2.55 eV (89%), with every sign right. Most of that miss is from two shifts in SiO₂ between forms of opposite charge, which it made about 2.5 times too large.", "known_error": "In our tests in r²SCAN, a cell about twice as large moved 35 shifts at 16 charged defects by a mean 0.02 eV (1.5% of their mean size) and at most 0.08, and 12 shifts at 6 neutral ones by a mean 0.04 eV (6%) and at most 0.15, at a deep defect in silicon. A cutoff of 600 eV with harder PAW files for the light elements moved 20 shifts by a mean 0.01 eV (0.7%). Like atoms' core levels in the perfect cells differ by up to 0.04 eV, and mostly by under 0.01, so a shift of under 0.1 eV means little. Searching 61 defects again, with three times the random moves, found a lower state at 7 of their 183 stable charges (4%).", "notes": ["Any electrons in the empty site are counted in its neighbours' Bader charges, and can be shared out unevenly among like atoms, so only their sum is reliable.", "With one k-point, atoms that should be alike beside a deep defect in silicon can differ in their places and shifts, and the most shifted of them is the one given. This host has shown the same error.", "In our test on one pair of gas molecules, the frozen core of this PAW file for Mg made the Mg 2p shift 13% larger than all-electron ΔSCF's in PySCF.", "In our tests on a few gas molecules, the frozen core of this PAW file for P made P 2p shifts about 8% larger than all-electron ΔSCF's in PySCF."], "lines": [{"line": "Mg 2p", "atom": "Mg1", "which": "the defect's own Mg", "neighbours_in_r²SCAN": "3 P at 2.49 to 2.51 Å", "Bader_charge_in_r²SCAN_e": 1.51, "against": "the line of Mg_Ga(-1) in the same crystal", "shift_eV": {"r²SCAN": 1.15, "HSE06": 1.18, "PBEsol": 1.09}, "agreement_between_methods": "The three methods agree on the sign. They span 0.09 eV, or 8% of their mean size.", "parts_in_r²SCAN_eV": {"initial_state": 1.32, "screening": -0.17}, "alignment_and_images_included_in_r²SCAN_eV": 0.16, "reference_sites_in_r²SCAN": [{"neighbours": "4 P at 2.46 Å", "Bader_charge_e": 1.55}]}, {"line": "P 2p", "atom": "P4", "which": "the P whose bonds the defect changes most, or one of several such, which is on or near a site of its own, 2.5 Å from the nearest part of the defect", "neighbours_in_r²SCAN": "3 Ga at 2.33 to 2.34 Å and 1 Mg at 2.49 Å", "Bader_charge_in_r²SCAN_e": -1.04, "against": "the line of P in the perfect crystal", "shift_eV": {"r²SCAN": -0.58, "HSE06": -0.58, "PBEsol": -0.53}, "agreement_between_methods": "The three methods agree on the sign. They span 0.05 eV, or 9% of their mean size.", "parts_in_r²SCAN_eV": {"initial_state": -0.64, "screening": 0.06}, "alignment_and_images_included_in_r²SCAN_eV": -0.06, "reference_sites_in_r²SCAN": [{"neighbours": "4 Ga at 2.36 Å", "Bader_charge_e": -0.8}]}, {"line": "Ga 2p", "atom": "Ga2", "which": "the Ga whose bonds the defect changes most, or one of several such, which is on or near a site of its own, 2.1 Å from the nearest part of the defect", "neighbours_in_r²SCAN": "3 P at 2.38 to 2.41 Å", "Bader_charge_in_r²SCAN_e": 0.41, "against": "the line of Ga in the perfect crystal", "note": "With the hole the far atoms feel only part of the charge that they do of a hole in the perfect crystal (70% in PBEsol). So some charge may have fallen towards that hole, or another final state may lie close by, and this shift is less sure.", "shift_eV": {"r²SCAN": -0.11, "HSE06": -0.03, "PBEsol": -0.11}, "agreement_between_methods": "The three methods don't settle the sign, as at least one is within 0.1 eV of zero. They span 0.08 eV.", "parts_in_r²SCAN_eV": {"initial_state": 0.13, "screening": -0.24}, "alignment_and_images_included_in_r²SCAN_eV": -0.06, "reference_sites_in_r²SCAN": [{"neighbours": "4 P at 2.36 Å", "Bader_charge_e": 0.8}]}], "structure_in_r²SCAN": {"shape": "One Mg lies 0.39 Å from a 4-fold site of Ga, with 3 P at 2.49 to 2.51 Å. A 4-fold site of P is empty, 1.97 Å from the Mg.", "largest_force_eV_per_Å": 0.02, "references": {"Mg_Ga(-1)": "One Mg lies on a 4-fold site of Ga, with 4 P at 2.46 Å."}, "primitive_cell_Å": ["2.7260 -2.7260 0.0000", "-2.7260 0.0000 -2.7260", "2.7260 2.7260 0.0000"], "supercell_matrix": [[-3, -6, -3], [-3, 0, 3], [-3, 0, -3]], "nearest_image_Å": 16.4}, "run_times": ["r²SCAN relaxation in VASP, with core levels and a triplet's single point, 2 runs (215 to 216 atoms): 1,103 to 1,134 s each on 16 vCPUs (AMD EPYC).", "r²SCAN relaxation of the perfect cell in VASP, with core levels (216 atoms): 505 s on 16 vCPUs (AMD EPYC).", "r²SCAN single point in VASP, and its Bader charges in critic2, 3 runs (215 to 216 atoms): 801 to 1,008 s each on 16 vCPUs (AMD EPYC).", "r²SCAN single points without a core hole and with each, in VASP, from a semilocal warm-up, 5 runs (215 to 216 atoms): 719 to 1,418 s each on 16 vCPUs (AMD EPYC, Intel Xeon).", "HSE06 single point without a core hole, in VASP, from a semilocal warm-up, 5 runs (215 to 216 atoms): 1,128 to 2,144 s each on 16 vCPUs (AMD EPYC, Intel Xeon).", "HSE06 single point with a core hole, in VASP, from a semilocal warm-up, 6 runs (215 to 216 atoms): 1,679 to 2,580 s each on 16 vCPUs (AMD EPYC, Intel Xeon).", "PBEsol single points without a core hole and with each, in VASP, from a semilocal warm-up, 5 runs (215 to 216 atoms): 366 to 607 s each on 16 vCPUs (AMD EPYC, Intel Xeon).", "PBEsol single point without a core hole, in VASP, from a semilocal warm-up (216 atoms): 176 s on 16 vCPUs (Intel Xeon)."]}